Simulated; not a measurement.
{"material": "amorphous Pr₂Zr₂O₇ on GaN", "family": "amorphous insulators on GaN and silicon carbide", "design": {"channel": "GaN", "host": "Zr", "guest": "Pr", "share": 0.5, "nitrogen": 0}, "what": "one periodic stack of amorphous Pr₂Zr₂O₇ and GaN(0001), with two interfaces", "formula": "Ga120Pr18Zr18H18N120O72", "method": "Quenched from the melt with the learned potential PET-MAD, and partly relaxed in r²SCAN (our DFT code) with the channel's inner planes held. The barriers use this stack's line-up, HSE06 edges for the channel, and dielectric-dependent PBE0 edges for the vibrating glass. The channel is two mirrored halves, whose backs are capped with hydrogen and face each other across a gap.", "check_against_measurements": {"summary": "Barriers for holes were compared with 18 photoemission values from three groups, mostly of simple oxides on GaN. A change of insulator within one group's values was 0.63 eV off, against 1.03 eV for predicting no change, but among the metal oxides alone it was hardly better than predicting no change. Barriers for electrons failed the same check (1.6 eV off, no better than no change), and oxynitrides, the interface's own dipole and the other properties are unchecked.", "properties": {"barrier for holes": {"bar": "missed, with an error in a change of 0.63 eV, where 0.5 was allowed and predicting no change gives 1.03", "least_change_taken_as_resolved": "0.65 eV"}}, "failed": {"barrier for electrons": "an error in a change of 1.63 eV, against a bar of 0.50 and 1.60 for predicting no change"}}, "known_limit": "Against 12 measured cases on GaN and SiC, ten of this method's conduction edges were within about 0.8 eV, as often high as low. MgO's was about 3 eV too low, and that of an oxide of Al and Ti 1.5 eV too high. So a change in the barrier for electrons between insulators was no better than predicting none. Where our DFT code holds a lanthanide's 4f shell in the core, it uses pslibrary's PAW files with an added f projector. That projector was set by agreement with VASP, so a repeat in VASP isn't wholly independent.", "caveats": ["The learned potential treated Pr as La. DFT has Pr with its 4f shell in the core, so the edges leave out any 4f levels.", "By our own rule, a cell is partly crystallised if its cations' strongest Bragg peak is over half a perfect crystal's. Glassy ones have 0.15 to 0.4 of it, and some lie between.", "The hybrid's gaps of these glasses can miss those of real films by about 2 eV either way. Silica's is 9.9 eV against a measured 8.9 (Afanas'ev and Stesmans, 2000), and MgO's barriers on GaN are 2.3 eV for holes and 0.1 for electrons, against a measured 1.2 and 2.8 (Supardan and colleagues, 2019)."], "against_photoemission": "This very pair wasn't compared. In the check's ZrO₂ on GaN, the insulator's conduction edge over the channel's valence edge is 0.32 eV below one group's measured value, and the barrier for holes is 0.75 eV above one group's measured value. This design may miss by another amount.", "quench_ps": 13.8, "partly_crystallised": false, "strongest_bragg_peak_of_the_cations": 0.344, "barriers_ev": {"electrons": 1.56, "holes": 0.84}, "r2scan_gap_at_one_k_point_ev": 2.3, "largest_force_left_ev_angstrom": 0.094, "structure_from_learned_potential": {"lattice_angstrom": [[9.567, 5.524, 0.0], [-9.567, 5.524, 0.0], [0.0, 0.0, 46.055]], "sites_fractional": [["Ga", 0.0013, 0.4957, 0.6137], ["Ga", 0.1662, 0.8327, 0.6087], ["Ga", 0.001, 0.0011, 0.6083], ["Ga", 0.1722, 0.3355, 0.6066], ["Ga", 0.3299, 0.666, 0.6108], ["Ga", 0.3348, 0.1666, 0.6073], ["Ga", 0.5048, 0.5053, 0.6089], ["Ga", 0.6685, 0.8338, 0.6094], ["Ga", 0.4943, 0.9938, 0.6085], ["Ga", 0.6681, 0.3387, 0.6077], ["Ga", 0.8355, 0.6679, 0.6109], ["Ga", 0.8333, 0.1656, 0.6063], ["N", 0.1628, 0.6635, 0.5963], ["N", 0.3322, 0.9987, 0.5946], ["N", 0.1673, 0.1652, 0.5942], ["N", 0.3386, 0.5053, 0.5951], ["N", 0.4998, 0.8306, 0.5958], ["N", 0.5008, 0.3362, 0.5951], ["N", 0.6709, 0.6684, 0.5954], ["N", 0.8339, 0.9992, 0.5948], ["N", 0.6636, 0.167, 0.5956], ["N", 0.8387, 0.5025, 0.5967], ["N", 0.9991, 0.8328, 0.5956], ["N", 0.0019, 0.3339, 0.5955], ["Ga", 0.1658, 0.6655, 0.5536], ["Ga", 0.333, 0.9994, 0.5524], ["Ga", 0.1664, 0.166, 0.5521], ["Ga", 0.3348, 0.5018, 0.5527], ["Ga", 0.4998, 0.8323, 0.5531], ["Ga", 0.5001, 0.3341, 0.5524], ["Ga", 0.6677, 0.6669, 0.553], ["Ga", 0.8333, 0.9992, 0.5524], ["Ga", 0.6657, 0.1665, 0.5526], ["Ga", 0.8356, 0.5013, 0.5536], ["Ga", 0.9996, 0.8328, 0.553], ["Ga", 0.0005, 0.3348, 0.5529], ["N", 0.0, 0.5, 0.5389], ["N", 0.1667, 0.8333, 0.5389], ["N", 0.0, 0.0, 0.5389], ["N", 0.1667, 0.3333, 0.5389], ["N", 0.3333, 0.6667, 0.5389], ["N", 0.3333, 0.1667, 0.5389], ["N", 0.5, 0.5, 0.5389], ["N", 0.6667, 0.8333, 0.5389], ["N", 0.5, 0.0, 0.5389], ["N", 0.6667, 0.3333, 0.5389], ["N", 0.8333, 0.6667, 0.5389], ["N", 0.8333, 0.1667, 0.5389], ["Ga", 0.0, 0.5, 0.4964], ["Ga", 0.1667, 0.8333, 0.4964], ["Ga", 0.0, 0.0, 0.4964], ["Ga", 0.1667, 0.3333, 0.4964], ["Ga", 0.3333, 0.6667, 0.4964], ["Ga", 0.3333, 0.1667, 0.4964], ["Ga", 0.5, 0.5, 0.4964], ["Ga", 0.6667, 0.8333, 0.4964], ["Ga", 0.5, 0.0, 0.4964], ["Ga", 0.6667, 0.3333, 0.4964], ["Ga", 0.8333, 0.6667, 0.4964], ["Ga", 0.8333, 0.1667, 0.4964], ["N", 0.1667, 0.6667, 0.4825], ["N", 0.3333, 1.0, 0.4825], ["N", 0.1667, 0.1667, 0.4825], ["N", 0.3333, 0.5, 0.4825], ["N", 0.5, 0.8333, 0.4825], ["N", 0.5, 0.3333, 0.4825], ["N", 0.6667, 0.6667, 0.4825], ["N", 0.8333, 1.0, 0.4825], ["N", 0.6667, 0.1667, 0.4825], ["N", 0.8333, 0.5, 0.4825], ["N", 0.0, 0.8333, 0.4825], ["N", 1.0, 0.3333, 0.4825], ["Ga", 0.1667, 0.6667, 0.44], ["Ga", 0.3333, 1.0, 0.44], ["Ga", 0.1667, 0.1667, 0.44], ["Ga", 0.3333, 0.5, 0.44], ["Ga", 0.5, 0.8333, 0.44], ["Ga", 0.5, 0.3333, 0.44], ["Ga", 0.6667, 0.6667, 0.44], ["Ga", 0.8333, 1.0, 0.44], ["Ga", 0.6667, 0.1667, 0.44], ["Ga", 0.8333, 0.5, 0.44], ["Ga", 0.0, 0.8333, 0.44], ["Ga", 1.0, 0.3333, 0.44], ["N", 0.0, 0.5, 0.4261], ["N", 0.1667, 0.8333, 0.4261], ["N", 0.0, 0.0, 0.4261], ["N", 0.1667, 0.3333, 0.4261], ["N", 0.3333, 0.6667, 0.4261], ["N", 0.3333, 0.1667, 0.4261], ["N", 0.5, 0.5, 0.4261], ["N", 0.6667, 0.8333, 0.4261], ["N", 0.5, 0.0, 0.4261], ["N", 0.6667, 0.3333, 0.4261], ["N", 0.8333, 0.6667, 0.4261], ["N", 0.8333, 0.1667, 0.4261], ["Ga", 0.0, 0.5, 0.3836], ["Ga", 0.1667, 0.8333, 0.3836], ["Ga", 0.0, 0.0, 0.3836], ["Ga", 0.1667, 0.3333, 0.3836], ["Ga", 0.3333, 0.6667, 0.3836], ["Ga", 0.3333, 0.1667, 0.3836], ["Ga", 0.5, 0.5, 0.3836], ["Ga", 0.6667, 0.8333, 0.3836], ["Ga", 0.5, 0.0, 0.3836], ["Ga", 0.6667, 0.3333, 0.3836], ["Ga", 0.8333, 0.6667, 0.3836], ["Ga", 0.8333, 0.1667, 0.3836], ["N", 0.1667, 0.6667, 0.3698], ["N", 0.3333, 1.0, 0.3698], ["N", 0.1667, 0.1667, 0.3698], ["N", 0.3333, 0.5, 0.3698], ["N", 0.5, 0.8333, 0.3698], ["N", 0.5, 0.3333, 0.3698], ["N", 0.6667, 0.6667, 0.3698], ["N", 0.8333, 1.0, 0.3698], ["N", 0.6667, 0.1667, 0.3698], ["N", 0.8333, 0.5, 0.3698], ["N", 0.0, 0.8333, 0.3698], ["N", 1.0, 0.3333, 0.3698], ["H", 0.3333, 1.0, 0.3476], ["H", 0.1667, 0.1667, 0.3476], ["H", 0.3333, 0.5, 0.3476], ["H", 0.5, 0.8333, 0.3476], ["H", 0.6667, 0.6667, 0.3476], ["H", 0.6667, 0.1667, 0.3476], ["H", 0.8333, 0.5, 0.3476], ["H", 0.0, 0.8333, 0.3476], ["H", 1.0, 0.3333, 0.3476], ["Ga", 0.0003, 0.5024, 0.9969], ["Ga", 0.17, 0.8336, 0.9987], ["Ga", 0.996, 0.0046, 0.9994], ["Ga", 0.1616, 0.334, 0.9998], ["Ga", 0.3331, 0.6668, 0.0001], ["Ga", 0.3335, 0.1616, 0.9998], ["Ga", 0.4944, 0.4935, 0.0005], ["Ga", 0.6581, 0.822, 0.0024], ["Ga", 0.5052, 0.9967, 0.9994], ["Ga", 0.6704, 0.3436, 0.9996], ["Ga", 0.8348, 0.6721, 0.0008], ["Ga", 0.83, 0.1674, 0.0088], ["N", 0.1646, 0.6646, 0.0131], ["N", 0.3375, 0.9972, 0.0134], ["N", 0.1665, 0.1679, 0.013], ["N", 0.329, 0.4979, 0.014], ["N", 0.4977, 0.831, 0.0153], ["N", 0.499, 0.3299, 0.0139], ["N", 0.6633, 0.6591, 0.0151], ["N", 0.826, 0.9967, 0.0144], ["N", 0.6651, 0.1728, 0.0141], ["N", 0.8381, 0.505, 0.0134], ["N", 0.0038, 0.8402, 0.0131], ["N", 0.9968, 0.3358, 0.0144], ["Ga", 0.1663, 0.6665, 0.0557], ["Ga", 0.3335, 0.9992, 0.0559], ["Ga", 0.1672, 0.167, 0.0559], ["Ga", 0.3332, 0.5002, 0.0563], ["Ga", 0.4991, 0.833, 0.057], ["Ga", 0.4998, 0.3329, 0.0563], ["Ga", 0.6662, 0.6647, 0.057], ["Ga", 0.8329, 0.9977, 0.0576], ["Ga", 0.6639, 0.1675, 0.0573], ["Ga", 0.8346, 0.5006, 0.056], ["Ga", 0.0013, 0.8343, 0.0559], ["Ga", 0.0022, 0.3365, 0.0573], ["N", 0.0, 0.5, 0.0703], ["N", 0.1667, 0.8333, 0.0703], ["N", 0.0, 0.0, 0.0703], ["N", 0.1667, 0.3333, 0.0703], ["N", 0.3333, 0.6667, 0.0703], ["N", 0.3333, 0.1667, 0.0703], ["N", 0.5, 0.5, 0.0703], ["N", 0.6667, 0.8333, 0.0703], ["N", 0.5, 0.0, 0.0703], ["N", 0.6667, 0.3333, 0.0703], ["N", 0.8333, 0.6667, 0.0703], ["N", 0.8333, 0.1667, 0.0703], ["Ga", 0.0, 0.5, 0.1128], ["Ga", 0.1667, 0.8333, 0.1128], ["Ga", 0.0, 0.0, 0.1128], ["Ga", 0.1667, 0.3333, 0.1128], ["Ga", 0.3333, 0.6667, 0.1128], ["Ga", 0.3333, 0.1667, 0.1128], ["Ga", 0.5, 0.5, 0.1128], ["Ga", 0.6667, 0.8333, 0.1128], ["Ga", 0.5, 0.0, 0.1128], ["Ga", 0.6667, 0.3333, 0.1128], ["Ga", 0.8333, 0.6667, 0.1128], ["Ga", 0.8333, 0.1667, 0.1128], ["N", 0.1667, 0.6667, 0.1267], ["N", 0.3333, 1.0, 0.1267], ["N", 0.1667, 0.1667, 0.1267], ["N", 0.3333, 0.5, 0.1267], ["N", 0.5, 0.8333, 0.1267], ["N", 0.5, 0.3333, 0.1267], ["N", 0.6667, 0.6667, 0.1267], ["N", 0.8333, 1.0, 0.1267], ["N", 0.6667, 0.1667, 0.1267], ["N", 0.8333, 0.5, 0.1267], ["N", 0.0, 0.8333, 0.1267], ["N", 1.0, 0.3333, 0.1267], ["Ga", 0.1667, 0.6667, 0.1692], ["Ga", 0.3333, 1.0, 0.1692], ["Ga", 0.1667, 0.1667, 0.1692], ["Ga", 0.3333, 0.5, 0.1692], ["Ga", 0.5, 0.8333, 0.1692], ["Ga", 0.5, 0.3333, 0.1692], ["Ga", 0.6667, 0.6667, 0.1692], ["Ga", 0.8333, 1.0, 0.1692], ["Ga", 0.6667, 0.1667, 0.1692], ["Ga", 0.8333, 0.5, 0.1692], ["Ga", 0.0, 0.8333, 0.1692], ["Ga", 1.0, 0.3333, 0.1692], ["N", 0.0, 0.5, 0.1831], ["N", 0.1667, 0.8333, 0.1831], ["N", 0.0, 0.0, 0.1831], ["N", 0.1667, 0.3333, 0.1831], ["N", 0.3333, 0.6667, 0.1831], ["N", 0.3333, 0.1667, 0.1831], ["N", 0.5, 0.5, 0.1831], ["N", 0.6667, 0.8333, 0.1831], ["N", 0.5, 0.0, 0.1831], ["N", 0.6667, 0.3333, 0.1831], ["N", 0.8333, 0.6667, 0.1831], ["N", 0.8333, 0.1667, 0.1831], ["Ga", 0.0, 0.5, 0.2256], ["Ga", 0.1667, 0.8333, 0.2256], ["Ga", 0.0, 0.0, 0.2256], ["Ga", 0.1667, 0.3333, 0.2256], ["Ga", 0.3333, 0.6667, 0.2256], ["Ga", 0.3333, 0.1667, 0.2256], ["Ga", 0.5, 0.5, 0.2256], ["Ga", 0.6667, 0.8333, 0.2256], ["Ga", 0.5, 0.0, 0.2256], ["Ga", 0.6667, 0.3333, 0.2256], ["Ga", 0.8333, 0.6667, 0.2256], ["Ga", 0.8333, 0.1667, 0.2256], ["N", 0.1667, 0.6667, 0.2395], ["N", 0.3333, 1.0, 0.2395], ["N", 0.1667, 0.1667, 0.2395], ["N", 0.3333, 0.5, 0.2395], ["N", 0.5, 0.8333, 0.2395], ["N", 0.5, 0.3333, 0.2395], ["N", 0.6667, 0.6667, 0.2395], ["N", 0.8333, 1.0, 0.2395], ["N", 0.6667, 0.1667, 0.2395], ["N", 0.8333, 0.5, 0.2395], ["N", 0.0, 0.8333, 0.2395], ["N", 1.0, 0.3333, 0.2395], ["H", 0.3333, 1.0, 0.2616], ["H", 0.1667, 0.1667, 0.2616], ["H", 0.3333, 0.5, 0.2616], ["H", 0.5, 0.8333, 0.2616], ["H", 0.6667, 0.6667, 0.2616], ["H", 0.6667, 0.1667, 0.2616], ["H", 0.8333, 0.5, 0.2616], ["H", 0.0, 0.8333, 0.2616], ["H", 1.0, 0.3333, 0.2616], ["O", 0.8172, 0.1591, 0.6467], ["O", 0.0754, 0.6691, 0.8167], ["O", 0.7865, 0.9754, 0.7834], ["Zr", 0.6174, 0.963, 0.8008], ["O", 0.1965, 0.0341, 0.8964], ["O", 0.6847, 0.6744, 0.7019], ["O", 0.4955, 0.9963, 0.6488], ["O", 0.4436, 0.3023, 0.8972], ["O", 0.6699, 0.159, 0.7056], ["O", 0.1288, 0.7154, 0.7353], ["Zr", 0.6626, 0.7587, 0.8735], ["Pr", 0.0122, 0.4211, 0.8013], ["O", 0.3293, 0.4754, 0.6994], ["O", 0.4859, 0.5617, 0.8575], ["Zr", 0.7285, 0.6047, 0.7453], ["O", 0.6811, 0.8696, 0.8373], ["Pr", 0.7491, 0.9762, 0.935], ["Pr", 0.2285, 0.3271, 0.7399], ["O", 0.3333, 0.1688, 0.6478], ["O", 0.9933, 0.2735, 0.841], ["O", 0.1684, 0.8492, 0.6489], ["O", 0.0025, 0.9994, 0.6494], ["Pr", 0.0118, 0.0769, 0.8605], ["O", 0.3085, 0.5122, 0.9134], ["Zr", 0.18, 0.0119, 0.6727], ["Zr", 0.3543, 0.346, 0.672], ["O", 0.2499, 0.213, 0.8494], ["O", 0.6394, 0.7846, 0.9633], ["O", 0.0379, 0.467, 0.8949], ["Zr", 0.4855, 0.6334, 0.9368], ["O", 0.5172, 0.0969, 0.8861], ["O", 0.0029, 0.4947, 0.9563], ["Pr", 0.4868, 0.7072, 0.6822], ["O", 0.6366, 0.1234, 0.8223], ["O", 0.5424, 0.2994, 0.8404], ["Zr", 0.1057, 0.8924, 0.7392], ["O", 0.5477, 0.9769, 0.7591], ["O", 0.7603, 0.6527, 0.8537], ["Zr", 0.3969, 0.5722, 0.7949], ["O", 0.2152, 0.7299, 0.8723], ["Pr", 0.2, 0.6826, 0.9248], ["O", 0.0184, 0.2908, 0.7282], ["Zr", 0.3245, 0.7831, 0.7524], ["O", 0.8446, 0.9025, 0.8945], ["Zr", 0.3578, 0.118, 0.8684], ["O", 0.6387, 0.5951, 0.91], ["Pr", 0.038, 0.8925, 0.9326], ["O", 0.0238, 0.9561, 0.8215], ["O", 0.5613, 0.7983, 0.9057], ["Zr", 0.8402, 0.8533, 0.6767], ["O", 0.7952, 0.2782, 0.7762], ["O", 0.1457, 0.0833, 0.7554], ["Pr", 0.9526, 0.6093, 0.8633], ["O", 0.464, 0.4698, 0.9607], ["O", 0.0103, 0.8568, 0.6979], ["Zr", 0.6673, 0.3207, 0.7998], ["O", 0.843, 0.0064, 0.6993], ["O", 0.275, 0.9921, 0.7082], ["O", 0.3168, 0.6713, 0.6505], ["O", 0.8967, 0.7802, 0.7553], ["Pr", 0.8201, 0.7918, 0.8045], ["Pr", 0.5344, 0.1628, 0.9338], ["Pr", 0.2672, 0.2738, 0.9317], ["O", 0.7401, 0.5162, 0.7826], ["O", 0.9639, 0.0147, 0.9602], ["O", 0.297, 0.3675, 0.7905], ["O", 0.5215, 0.5077, 0.6502], ["O", 0.7941, 0.2029, 0.9208], ["O", 0.7397, 0.4246, 0.8907], ["O", 0.4209, 0.7901, 0.8014], ["Pr", 0.2239, 0.4308, 0.8664], ["O", 0.3361, 0.1459, 0.9599], ["Pr", 0.1427, 0.6775, 0.6818], ["O", 0.7832, 0.5083, 0.7154], ["Pr", 0.4802, 0.1365, 0.7333], ["O", 0.378, 0.7885, 0.7119], ["O", 0.2768, 0.9348, 0.767], ["Pr", 0.2584, 0.1185, 0.8], ["O", 0.1759, 0.8277, 0.9586], ["Zr", 0.2642, 0.7733, 0.8312], ["O", 0.671, 0.3431, 0.6493], ["O", 0.0068, 0.4789, 0.6539], ["Pr", 0.749, 0.2284, 0.8657], ["Pr", 0.0124, 0.2522, 0.6769], ["O", 0.8279, 0.6653, 0.6519], ["O", 0.8414, 0.6887, 0.9611], ["Zr", 0.6544, 0.1612, 0.6637], ["Zr", 0.6885, 0.502, 0.6784], ["O", 0.961, 0.6732, 0.9118], ["O", 0.1978, 0.3379, 0.6458], ["O", 0.185, 0.186, 0.6942], ["O", 0.6835, 0.3728, 0.959], ["O", 0.3101, 0.9786, 0.8348], ["O", 0.1208, 0.3218, 0.9607], ["O", 0.07, 0.2334, 0.9031], ["O", 0.2802, 0.5791, 0.763], ["O", 0.4886, 0.2375, 0.7766], ["Zr", 0.7716, 0.5421, 0.9308], ["Zr", 0.5822, 0.4499, 0.8693], ["O", 0.5049, 0.3436, 0.6991], ["O", 0.5679, 0.0135, 0.9617], ["O", 0.2462, 0.56, 0.8259], ["O", 0.3498, 0.6745, 0.9603], ["Zr", 0.9959, 0.3394, 0.9282], ["Pr", 0.802, 0.1015, 0.7408], ["O", 0.5833, 0.6412, 0.773], ["O", 0.8366, 0.4106, 0.8316], ["O", 0.6831, 0.8296, 0.6493]]}, "structure_after_r2scan": {"lattice_angstrom": [[9.567, 5.524, 0.0], [-9.567, 5.524, 0.0], [0.0, 0.0, 46.055]], "sites_fractional": [["Ga", 0.0018, 0.4962, 0.6143], ["Ga", 0.1655, 0.8324, 0.6088], ["Ga", 1.0, 0.0009, 0.6087], ["Ga", 0.172, 0.3353, 0.6075], ["Ga", 0.3307, 0.6665, 0.6109], ["Ga", 0.3338, 0.1658, 0.6075], ["Ga", 0.5041, 0.5044, 0.6096], ["Ga", 0.6672, 0.833, 0.61], ["Ga", 0.4946, 0.9949, 0.6084], ["Ga", 0.6688, 0.3388, 0.6079], ["Ga", 0.8346, 0.6672, 0.6113], ["Ga", 0.8319, 0.1659, 0.607], ["N", 0.1635, 0.6638, 0.5964], ["N", 0.3316, 0.9983, 0.5945], ["N", 0.1665, 0.1651, 0.5944], ["N", 0.3382, 0.5046, 0.5954], ["N", 0.5, 0.8314, 0.5957], ["N", 0.5006, 0.3357, 0.5952], ["N", 0.6699, 0.6678, 0.5956], ["N", 0.8328, 0.9993, 0.5951], ["N", 0.6637, 0.1675, 0.5952], ["N", 0.8392, 0.5028, 0.5967], ["N", 0.9982, 0.8329, 0.5957], ["N", 0.0016, 0.3336, 0.5959], ["Ga", 0.1658, 0.6654, 0.5538], ["Ga", 0.3329, 0.9994, 0.5525], ["Ga", 0.1662, 0.1662, 0.5524], ["Ga", 0.3348, 0.5016, 0.5531], ["Ga", 0.4998, 0.8324, 0.5533], ["Ga", 0.5001, 0.3342, 0.5527], ["Ga", 0.6675, 0.6669, 0.5533], ["Ga", 0.8331, 0.9993, 0.5528], ["Ga", 0.6657, 0.1667, 0.5527], ["Ga", 0.8358, 0.5016, 0.5538], ["Ga", 0.9993, 0.8328, 0.5533], ["Ga", 0.0006, 0.3348, 0.5533], ["N", 0.0, 0.5, 0.5389], ["N", 0.1667, 0.8333, 0.5389], ["N", 0.0, 0.0, 0.5389], ["N", 0.1667, 0.3333, 0.5389], ["N", 0.3333, 0.6667, 0.5389], ["N", 0.3333, 0.1667, 0.5389], ["N", 0.5, 0.5, 0.5389], ["N", 0.6667, 0.8333, 0.5389], ["N", 0.5, 0.0, 0.5389], ["N", 0.6667, 0.3333, 0.5389], ["N", 0.8333, 0.6667, 0.5389], ["N", 0.8333, 0.1667, 0.5389], ["Ga", 0.0, 0.5, 0.4964], ["Ga", 0.1667, 0.8333, 0.4964], ["Ga", 0.0, 0.0, 0.4964], ["Ga", 0.1667, 0.3333, 0.4964], ["Ga", 0.3333, 0.6667, 0.4964], ["Ga", 0.3333, 0.1667, 0.4964], ["Ga", 0.5, 0.5, 0.4964], ["Ga", 0.6667, 0.8333, 0.4964], ["Ga", 0.5, 0.0, 0.4964], ["Ga", 0.6667, 0.3333, 0.4964], ["Ga", 0.8333, 0.6667, 0.4964], ["Ga", 0.8333, 0.1667, 0.4964], ["N", 0.1667, 0.6667, 0.4825], ["N", 0.3333, 1.0, 0.4825], ["N", 0.1667, 0.1667, 0.4825], ["N", 0.3333, 0.5, 0.4825], ["N", 0.5, 0.8333, 0.4825], ["N", 0.5, 0.3333, 0.4825], ["N", 0.6667, 0.6667, 0.4825], ["N", 0.8333, 1.0, 0.4825], ["N", 0.6667, 0.1667, 0.4825], ["N", 0.8333, 0.5, 0.4825], ["N", 0.0, 0.8333, 0.4825], ["N", 1.0, 0.3333, 0.4825], ["Ga", 0.1667, 0.6667, 0.44], ["Ga", 0.3333, 1.0, 0.44], ["Ga", 0.1667, 0.1667, 0.44], ["Ga", 0.3333, 0.5, 0.44], ["Ga", 0.5, 0.8333, 0.44], ["Ga", 0.5, 0.3333, 0.44], ["Ga", 0.6667, 0.6667, 0.44], ["Ga", 0.8333, 1.0, 0.44], ["Ga", 0.6667, 0.1667, 0.44], ["Ga", 0.8333, 0.5, 0.44], ["Ga", 0.0, 0.8333, 0.44], ["Ga", 1.0, 0.3333, 0.44], ["N", 0.0, 0.5, 0.4261], ["N", 0.1667, 0.8333, 0.4261], ["N", 0.0, 0.0, 0.4261], ["N", 0.1667, 0.3333, 0.4261], ["N", 0.3333, 0.6667, 0.4261], ["N", 0.3333, 0.1667, 0.4261], ["N", 0.5, 0.5, 0.4261], ["N", 0.6667, 0.8333, 0.4261], ["N", 0.5, 0.0, 0.4261], ["N", 0.6667, 0.3333, 0.4261], ["N", 0.8333, 0.6667, 0.4261], ["N", 0.8333, 0.1667, 0.4261], ["Ga", 0.0, 0.5, 0.3836], ["Ga", 0.1667, 0.8333, 0.3836], ["Ga", 0.0, 0.0, 0.3836], ["Ga", 0.1667, 0.3333, 0.3836], ["Ga", 0.3333, 0.6667, 0.3836], ["Ga", 0.3333, 0.1667, 0.3836], ["Ga", 0.5, 0.5, 0.3836], ["Ga", 0.6667, 0.8333, 0.3836], ["Ga", 0.5, 0.0, 0.3836], ["Ga", 0.6667, 0.3333, 0.3836], ["Ga", 0.8333, 0.6667, 0.3836], ["Ga", 0.8333, 0.1667, 0.3836], ["N", 0.1667, 0.6667, 0.3698], ["N", 0.3333, 1.0, 0.3698], ["N", 0.1667, 0.1667, 0.3698], ["N", 0.3333, 0.5, 0.3698], ["N", 0.5, 0.8333, 0.3698], ["N", 0.5, 0.3333, 0.3698], ["N", 0.6667, 0.6667, 0.3698], ["N", 0.8333, 1.0, 0.3698], ["N", 0.6667, 0.1667, 0.3698], ["N", 0.8333, 0.5, 0.3698], ["N", 0.0, 0.8333, 0.3698], ["N", 1.0, 0.3333, 0.3698], ["H", 0.3333, 1.0, 0.3476], ["H", 0.1667, 0.1667, 0.3476], ["H", 0.3333, 0.5, 0.3476], ["H", 0.5, 0.8333, 0.3476], ["H", 0.6667, 0.6667, 0.3476], ["H", 0.6667, 0.1667, 0.3476], ["H", 0.8333, 0.5, 0.3476], ["H", 0.0, 0.8333, 0.3476], ["H", 1.0, 0.3333, 0.3476], ["Ga", 0.001, 0.5007, 0.9964], ["Ga", 0.1705, 0.8329, 0.9979], ["Ga", 0.9962, 0.0033, 0.9988], ["Ga", 0.1627, 0.333, 0.9993], ["Ga", 0.3338, 0.6667, 0.9995], ["Ga", 0.3358, 0.1611, 0.9993], ["Ga", 0.495, 0.4933, 0.9999], ["Ga", 0.6585, 0.8215, 0.0018], ["Ga", 0.5072, 0.9968, 0.9989], ["Ga", 0.6713, 0.3435, 0.9993], ["Ga", 0.8357, 0.6716, 0.0004], ["Ga", 0.83, 0.1666, 0.008], ["N", 0.1651, 0.664, 0.0127], ["N", 0.3384, 0.9961, 0.0132], ["N", 0.1677, 0.1667, 0.0127], ["N", 0.3299, 0.4979, 0.0138], ["N", 0.4984, 0.8307, 0.015], ["N", 0.5001, 0.3304, 0.0138], ["N", 0.664, 0.6586, 0.0149], ["N", 0.8267, 0.9962, 0.0143], ["N", 0.666, 0.1731, 0.0142], ["N", 0.8394, 0.5049, 0.0131], ["N", 0.0046, 0.8397, 0.013], ["N", 0.9978, 0.3348, 0.0141], ["Ga", 0.1664, 0.6664, 0.0553], ["Ga", 0.3336, 0.9989, 0.0556], ["Ga", 0.1673, 0.1668, 0.0555], ["Ga", 0.3333, 0.5002, 0.056], ["Ga", 0.499, 0.8329, 0.0566], ["Ga", 0.4998, 0.333, 0.056], ["Ga", 0.6662, 0.6646, 0.0567], ["Ga", 0.8328, 0.9977, 0.0572], ["Ga", 0.664, 0.1676, 0.057], ["Ga", 0.8349, 0.5008, 0.0557], ["Ga", 0.0014, 0.8343, 0.0556], ["Ga", 0.0021, 0.3364, 0.0569], ["N", 0.0, 0.5, 0.0703], ["N", 0.1667, 0.8333, 0.0703], ["N", 0.0, 0.0, 0.0703], ["N", 0.1667, 0.3333, 0.0703], ["N", 0.3333, 0.6667, 0.0703], ["N", 0.3333, 0.1667, 0.0703], ["N", 0.5, 0.5, 0.0703], ["N", 0.6667, 0.8333, 0.0703], ["N", 0.5, 0.0, 0.0703], ["N", 0.6667, 0.3333, 0.0703], ["N", 0.8333, 0.6667, 0.0703], ["N", 0.8333, 0.1667, 0.0703], ["Ga", 0.0, 0.5, 0.1128], ["Ga", 0.1667, 0.8333, 0.1128], ["Ga", 0.0, 0.0, 0.1128], ["Ga", 0.1667, 0.3333, 0.1128], ["Ga", 0.3333, 0.6667, 0.1128], ["Ga", 0.3333, 0.1667, 0.1128], ["Ga", 0.5, 0.5, 0.1128], ["Ga", 0.6667, 0.8333, 0.1128], ["Ga", 0.5, 0.0, 0.1128], ["Ga", 0.6667, 0.3333, 0.1128], ["Ga", 0.8333, 0.6667, 0.1128], ["Ga", 0.8333, 0.1667, 0.1128], ["N", 0.1667, 0.6667, 0.1267], ["N", 0.3333, 1.0, 0.1267], ["N", 0.1667, 0.1667, 0.1267], ["N", 0.3333, 0.5, 0.1267], ["N", 0.5, 0.8333, 0.1267], ["N", 0.5, 0.3333, 0.1267], ["N", 0.6667, 0.6667, 0.1267], ["N", 0.8333, 1.0, 0.1267], ["N", 0.6667, 0.1667, 0.1267], ["N", 0.8333, 0.5, 0.1267], ["N", 0.0, 0.8333, 0.1267], ["N", 1.0, 0.3333, 0.1267], ["Ga", 0.1667, 0.6667, 0.1692], ["Ga", 0.3333, 1.0, 0.1692], ["Ga", 0.1667, 0.1667, 0.1692], ["Ga", 0.3333, 0.5, 0.1692], ["Ga", 0.5, 0.8333, 0.1692], ["Ga", 0.5, 0.3333, 0.1692], ["Ga", 0.6667, 0.6667, 0.1692], ["Ga", 0.8333, 1.0, 0.1692], ["Ga", 0.6667, 0.1667, 0.1692], ["Ga", 0.8333, 0.5, 0.1692], ["Ga", 0.0, 0.8333, 0.1692], ["Ga", 1.0, 0.3333, 0.1692], ["N", 0.0, 0.5, 0.1831], ["N", 0.1667, 0.8333, 0.1831], ["N", 0.0, 0.0, 0.1831], ["N", 0.1667, 0.3333, 0.1831], ["N", 0.3333, 0.6667, 0.1831], ["N", 0.3333, 0.1667, 0.1831], ["N", 0.5, 0.5, 0.1831], ["N", 0.6667, 0.8333, 0.1831], ["N", 0.5, 0.0, 0.1831], ["N", 0.6667, 0.3333, 0.1831], ["N", 0.8333, 0.6667, 0.1831], ["N", 0.8333, 0.1667, 0.1831], ["Ga", 0.0, 0.5, 0.2256], ["Ga", 0.1667, 0.8333, 0.2256], ["Ga", 0.0, 0.0, 0.2256], ["Ga", 0.1667, 0.3333, 0.2256], ["Ga", 0.3333, 0.6667, 0.2256], ["Ga", 0.3333, 0.1667, 0.2256], ["Ga", 0.5, 0.5, 0.2256], ["Ga", 0.6667, 0.8333, 0.2256], ["Ga", 0.5, 0.0, 0.2256], ["Ga", 0.6667, 0.3333, 0.2256], ["Ga", 0.8333, 0.6667, 0.2256], ["Ga", 0.8333, 0.1667, 0.2256], ["N", 0.1667, 0.6667, 0.2395], ["N", 0.3333, 1.0, 0.2395], ["N", 0.1667, 0.1667, 0.2395], ["N", 0.3333, 0.5, 0.2395], ["N", 0.5, 0.8333, 0.2395], ["N", 0.5, 0.3333, 0.2395], ["N", 0.6667, 0.6667, 0.2395], ["N", 0.8333, 1.0, 0.2395], ["N", 0.6667, 0.1667, 0.2395], ["N", 0.8333, 0.5, 0.2395], ["N", 0.0, 0.8333, 0.2395], ["N", 1.0, 0.3333, 0.2395], ["H", 0.3333, 1.0, 0.2616], ["H", 0.1667, 0.1667, 0.2616], ["H", 0.3333, 0.5, 0.2616], ["H", 0.5, 0.8333, 0.2616], ["H", 0.6667, 0.6667, 0.2616], ["H", 0.6667, 0.1667, 0.2616], ["H", 0.8333, 0.5, 0.2616], ["H", 0.0, 0.8333, 0.2616], ["H", 1.0, 0.3333, 0.2616], ["O", 0.8128, 0.1619, 0.6472], ["O", 0.0788, 0.6649, 0.8171], ["O", 0.783, 0.9693, 0.7821], ["Zr", 0.6174, 0.9585, 0.8005], ["O", 0.2007, 0.0359, 0.8971], ["O", 0.6835, 0.6722, 0.7021], ["O", 0.4939, 0.0008, 0.6484], ["O", 0.4453, 0.3027, 0.8967], ["O", 0.6617, 0.1529, 0.7068], ["O", 0.1288, 0.7129, 0.7345], ["Zr", 0.667, 0.7552, 0.8732], ["Pr", 0.0165, 0.4192, 0.8035], ["O", 0.3381, 0.4713, 0.7013], ["O", 0.4901, 0.5584, 0.8567], ["Zr", 0.7263, 0.601, 0.7467], ["O", 0.6873, 0.8663, 0.8372], ["Pr", 0.7507, 0.9709, 0.934], ["Pr", 0.2201, 0.3223, 0.7404], ["O", 0.3278, 0.1637, 0.6477], ["O", 0.992, 0.2637, 0.8422], ["O", 0.1638, 0.8455, 0.6487], ["O", 0.9986, 0.9999, 0.6497], ["Pr", 0.0121, 0.0722, 0.8598], ["O", 0.3058, 0.5078, 0.9134], ["Zr", 0.1758, 0.0075, 0.673], ["Zr", 0.3526, 0.34, 0.6729], ["O", 0.252, 0.2126, 0.8494], ["O", 0.6367, 0.7807, 0.9632], ["O", 0.0359, 0.4602, 0.8938], ["Zr", 0.4841, 0.6322, 0.9362], ["O", 0.5183, 0.0952, 0.8862], ["O", 0.0034, 0.4882, 0.9558], ["Pr", 0.4867, 0.6975, 0.6831], ["O", 0.6435, 0.1213, 0.8223], ["O", 0.5448, 0.2955, 0.8405], ["Zr", 0.1033, 0.8883, 0.7396], ["O", 0.5463, 0.9778, 0.7597], ["O", 0.7671, 0.6523, 0.8535], ["Zr", 0.3923, 0.5655, 0.7954], ["O", 0.2131, 0.7331, 0.8734], ["Pr", 0.1905, 0.6718, 0.9247], ["O", 0.0126, 0.2883, 0.7268], ["Zr", 0.3194, 0.7758, 0.7531], ["O", 0.8493, 0.9016, 0.8945], ["Zr", 0.3597, 0.1153, 0.8684], ["O", 0.6409, 0.5938, 0.9096], ["Pr", 0.0377, 0.8901, 0.9314], ["O", 0.0276, 0.9572, 0.82], ["O", 0.5645, 0.7957, 0.9052], ["Zr", 0.8363, 0.8519, 0.6775], ["O", 0.8042, 0.2808, 0.7766], ["O", 0.159, 0.0865, 0.754], ["Pr", 0.9553, 0.6041, 0.8634], ["O", 0.4641, 0.4683, 0.9602], ["O", 0.0063, 0.8576, 0.6984], ["Zr", 0.6715, 0.3178, 0.7999], ["O", 0.8365, 0.0046, 0.6994], ["O", 0.271, 0.9805, 0.7072], ["O", 0.3228, 0.6723, 0.6505], ["O", 0.8974, 0.7773, 0.7561], ["Pr", 0.8198, 0.7893, 0.8047], ["Pr", 0.5423, 0.1649, 0.9335], ["Pr", 0.2733, 0.2723, 0.9315], ["O", 0.741, 0.5164, 0.784], ["O", 0.9609, 0.0094, 0.9597], ["O", 0.2904, 0.3604, 0.7907], ["O", 0.5175, 0.5041, 0.6507], ["O", 0.7971, 0.1964, 0.9196], ["O", 0.7409, 0.4203, 0.8912], ["O", 0.419, 0.7844, 0.8012], ["Pr", 0.2296, 0.4198, 0.8663], ["O", 0.3442, 0.1459, 0.9597], ["Pr", 0.1544, 0.6819, 0.6818], ["O", 0.7773, 0.5041, 0.7164], ["Pr", 0.4702, 0.1272, 0.7341], ["O", 0.3794, 0.779, 0.713], ["O", 0.2752, 0.9301, 0.7669], ["Pr", 0.2609, 0.1187, 0.8002], ["O", 0.1743, 0.8262, 0.9581], ["Zr", 0.2661, 0.7716, 0.8323], ["O", 0.6738, 0.3449, 0.6491], ["O", 0.0112, 0.4827, 0.6543], ["Pr", 0.7522, 0.228, 0.866], ["Pr", 0.0072, 0.2409, 0.6772], ["O", 0.8242, 0.6638, 0.6519], ["O", 0.8428, 0.6871, 0.9608], ["Zr", 0.6497, 0.162, 0.6649], ["Zr", 0.688, 0.5005, 0.679], ["O", 0.9629, 0.6705, 0.9119], ["O", 0.1976, 0.3366, 0.6465], ["O", 0.1831, 0.1818, 0.6947], ["O", 0.6861, 0.3723, 0.9588], ["O", 0.3123, 0.9776, 0.8347], ["O", 0.1226, 0.3169, 0.9604], ["O", 0.0759, 0.2289, 0.9027], ["O", 0.266, 0.5688, 0.7646], ["O", 0.4928, 0.2365, 0.777], ["Zr", 0.7729, 0.5407, 0.9305], ["Zr", 0.5859, 0.4471, 0.8689], ["O", 0.505, 0.3299, 0.6977], ["O", 0.5766, 0.0168, 0.9617], ["O", 0.2487, 0.5578, 0.8276], ["O", 0.3487, 0.6738, 0.9597], ["Zr", 0.9997, 0.3326, 0.927], ["Pr", 0.796, 0.1044, 0.7411], ["O", 0.5775, 0.6344, 0.7733], ["O", 0.8383, 0.4094, 0.8323], ["O", 0.6785, 0.8268, 0.6498]]}, "definitions": "The barrier for holes is the channel's valence edge less the insulator's, and that for electrons is the insulator's conduction edge less the channel's. By our own rule, the glass's valence edge passes over one filled level for every 20 anions, which in oxides usually puts it 0.2 to 0.7 eV under the highest, and with nitrogen can put it further. Its conduction edge passes over up to as many empty levels that are spread over fewer than ten atoms.", "run_times": ["r²SCAN and HSE06 on the channel's crystal in our DFT code (4 atoms): 11 s on 16 vCPUs (Intel Xeon).", "melt, quench and vibrations of the glass with PET-MAD, 6 runs (99 atoms): 1,091 to 2,233 s each on 4 vCPUs (AMD EPYC, Intel Xeon).", "r²SCAN relaxation of the glass in our DFT code, 6 runs (99 atoms): 152 to 2,165 s each on 16 vCPUs (AMD EPYC, Intel Xeon).", "levels of the glass in our DFT code, once with HSE06 and twice with dielectric-dependent PBE0, 6 runs (99 atoms): 219 to 411 s each on 16 vCPUs (AMD EPYC, Intel Xeon).", "melt and quench of the insulator on the channel with PET-MAD, 10 runs (276 atoms): 781 to 1,688 s each on 16 vCPUs (AMD EPYC, Intel Xeon).", "r²SCAN relaxation of the stack in our DFT code, 10 runs (366 atoms): 425 to 1,425 s each on 16 vCPUs (Intel Xeon)."]}